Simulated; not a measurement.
{"formula": "Ga2Se5", "space_group": "C2/m", "property": "large polarons", "method": {"name": "r²SCAN+rVV10, by Fröhlich's model and Feynman's solution of it, from the band masses, the Born charges and the vibrations at Γ, with the response to a field in r²SCAN", "program": "dft", "known_error": "In our tests on six simple semiconductors and halides, the electrons' coupling lay within 20% of the value that follows from measurements in five (listed by Devreese, arXiv:cond-mat/0004497) and was half of it in CuCl (whose measured phonon we took from memory), and holes, edges of d or f bands and compounds of Pb, Bi or Po weren't tested."}, "notes": ["The remaining notes are on the crystal's structure and ground state.", "The gap in r²SCAN+rVV10 is typically 20 to 30% too narrow, by our tests."], "values": {"electron_frohlich_coupling": null, "electron_polaron_binding_meV": null, "electron_polaron_mass_m_e": null, "hole_frohlich_coupling": null, "hole_polaron_binding_meV": null, "hole_polaron_mass_m_e": null, "mean_longitudinal_polar_phonon_meV": null}, "structure": {"cell": {"a": 12.459, "b": 3.781, "c": 9.109, "beta": 125.78}, "sites": [["Ga", "4i", 0.3789, 0, 0.6026], ["Se", "2a", 0, 0, 0], ["Se", "4i", 0.1797, 0, 0.6031], ["Se", "4i", 0.4145, 0, 0.115]], "relaxed_in": "r²SCAN+rVV10", "starting_structure": "a calculated one from the Open Quantum Materials Database"}, "ground_state": {"method": "r²SCAN+rVV10", "program": "dft", "energy_above_hull_meV_per_atom": 33, "magnetic_order": "none"}, "notes_on_the_results": {"notes": ["A vibration at Γ is imaginary, at 67i cm⁻¹, so the crystal would distort. That vibration's kinetic energy is 100% Se. The model can't be solved with that vibration. ε∞, which doesn't depend on the vibrations, is 8.96.", "The remaining notes are on the crystal's structure and ground state.", "An estimate puts this formula's other structure higher. It rests on a stored DFT result in the DFT code's r²SCAN+D4, shifted by a fit to the scale of the DFT code's r²SCAN+rVV10. Only the shift depends on a structure that a learned potential relaxed."]}, "run_times": {"this_property": ["r²SCAN+rVV10 finite-difference Γ-point phonons with their ground state (7 atoms, 108 k-points): 52 s on 16 vCPUs (AMD EPYC).", "r²SCAN DFPT permittivity and Born charges with their ground state (7 atoms, 108 k-points, further k-points of its own for the field's response): 2.9 min on 16 vCPUs (Intel Xeon).", "r²SCAN+rVV10 single point with band energies (7 atoms, 60 k-points, bands at 196 k-points): 8 s on 16 vCPUs (AMD EPYC).", "r²SCAN+rVV10 single point with band energies, 4 runs (7 atoms, 60 k-points): from 7 s (bands at 15 k-points) to 14 s (bands at 105 k-points) on 4 vCPUs (AMD EPYC), summing to 37 s.", "Together these used 65 vCPU-minutes."]}}